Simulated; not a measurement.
{"formula": "Al2Te5", "space_group": "Cmc2_1", "property": "one free layer's structure and bands, and the energy to peel it off the crystal", "method": {"name": "r²SCAN+rVV10, with HSE06 for the gap that is marked so", "program": "dft", "known_error": "In our tests its exfoliation energies lay within the wide scatter of measurements for three crystals and 35% under the one measurement for a fourth, the gaps of 11 monolayers were on average a fifth narrower than tunnelling spectra give on a substrate (which itself narrows them), and the ionisation energies of three dichalcogenides were within 0.15 eV of the usual values on a substrate, so that with the narrow gaps their affinities came out 0.4 to 0.6 eV too large, while wide-gap BN's ionisation energy was 1.5 eV too small. Those tests were all without HSE06."}, "notes": ["Here k is in the reciprocal vectors of the layer's cell.", "The layer's other figures leave out spin–orbit coupling.", "The shortest contact between the crystal's layers is Te–Te.", "The layer was relaxed with about 14 Å of vacuum between its images, keeping its symmetry, and wasn't tested for distortions or unstable vibrations. Its cell is converged to about 0.3% by its stress, with any steps made between relaxations in fixed cells.", "The space group and the ground state are the bulk crystal's, as are the sizes of the errors in the later notes, though their warnings about the method hold for the layer too.", "The remaining notes are on the crystal's structure and ground state.", "The gap in r²SCAN+rVV10 is typically 20 to 30% too narrow, by our tests.", "With spin–orbit coupling a gap in r²SCAN+rVV10 is usually too narrow, so it needn't be nearer the real one than the gap without."], "caution": "Some of these results are doubtful; see the notes after them.", "structure": {"free_layer": {"layer_group_in_its_standard_setting": "c2/m11", "cell": {"a": 4.155, "b": 8.279, "gamma": 104.53}, "columns": ["element", "x", "y", "height_Å"], "atoms": [["Al", 0.806, 0.6121, -1.001], ["Al", 0.194, 0.3879, 1.001], ["Te", 0.952, 0.9039, -2.052], ["Te", 0.2089, 0.4178, -1.658], ["Te", 0.5, 0.0, 0.0], ["Te", 0.7911, 0.5822, 1.658], ["Te", 0.048, 0.0961, 2.052]], "relaxed_in": "r²SCAN+rVV10"}, "bulk_crystal": {"cell": {"a": 4.163, "b": 16.017, "c": 13.818}, "sites": [["Al", "4a", 0, 0.002, 0], ["Al", "4a", 0, 0.3867, 0.3529], ["Te", "4a", 0, 0.0153, 0.8073], ["Te", "4a", 0, 0.146, 0.5717], ["Te", "4a", 0, 0.2406, 0.2747], ["Te", "4a", 0, 0.307, 0.9225], ["Te", "4a", 0, 0.4003, 0.5465]], "relaxed_in": "r²SCAN+rVV10", "starting_structure": "a guess, made by putting other elements into another crystal's structure, and relaxing or resizing it with learned potentials"}}, "values": {"exfoliation_energy_meV_per_Å2": 16.5, "exfoliation_energy_meV_per_atom": 79, "layer_band_gap_eV": 1.58, "layer_gap_is_direct": false, "layer_least_direct_gap_eV": 1.74, "layer_valence_top_at": "a point near k = (0.04, 0.48)", "layer_conduction_bottom_at": "Γ", "layer_band_gap_hse06_eV": 1.91, "layer_band_gap_with_spin_orbit_eV": 1.49, "layer_ionisation_energy_eV": 5.16, "layer_electron_affinity_eV": 3.58, "layer_magnetic_order": "none", "layer_thickness_between_outermost_nuclei_Å": 4.1, "layer_strain_when_freed_percent": {"least": -0.2, "greatest": 0.1}, "layer_spacing_in_the_crystal_Å": 6.91, "shortest_contact_between_layers_Å": 3.87}, "ground_state": {"method": "r²SCAN+rVV10", "program": "dft", "energy_above_hull_meV_per_atom": 0, "magnetic_order": "none"}, "notes_on_the_results": {"notes": ["Where the edges lie is less sure than the gap, since other valleys may come close.", "In HSE06, by the DFT code, at the same positions and without spin–orbit coupling, the layer's gap is 1.91 eV, indirect by 0.18 eV. The crystal's gap in HSE06 is 1.57 eV.", "In the DFT code's r²SCAN+rVV10, the layer's gap is 1.49 eV with spin–orbit coupling and 1.58 eV without."]}, "run_times": {"this_property": ["r²SCAN+rVV10 single point, 6 runs: from 9 s (7 atoms, 15 k-points, cell with vacuum) to 40 s (14 atoms, 36 k-points) on 4 vCPUs (Intel Xeon), summing to 2.2 min.", "r²SCAN+rVV10 single point, 2 runs (14 atoms, 36 k-points): 8 to 19 s each on 16 vCPUs (Intel Xeon).", "r²SCAN+rVV10 relaxation in a fixed cell, 4 runs (7 atoms, 18 k-points, cell with vacuum): from 21 s (4 steps) to 35 s (5 steps) on 4 vCPUs (Intel Xeon), summing to 2.0 min.", "r²SCAN+rVV10 single point with band energies, 3 runs (7 atoms, 18 k-points, cell with vacuum): from 7 s (bands at 35 k-points) to 12 s (bands at 34 k-points) on 16 vCPUs (Intel Xeon), summing to 31 s.", "r²SCAN+rVV10 single point with band energies, 9 runs (7 atoms, 18 k-points, cell with vacuum): from 12 s (bands at 10 k-points) to 52 s (bands at 25 k-points) on 4 vCPUs (Intel Xeon), summing to 3.9 min.", "HSE06 single point with band energies, 2 runs: 31 s (7 atoms, 20 k-points, bands at 4 k-points) and 48 s (14 atoms, 40 k-points, bands at 6 k-points) on 32 vCPUs (Intel Xeon).", "r²SCAN+rVV10+SOC single point with band energies (7 atoms, 15 k-points, bands at 12 k-points, cell with vacuum): 11 s on 16 vCPUs (Intel Xeon).", "Together these used 93 vCPU-minutes."]}}